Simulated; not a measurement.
{"formula": "Li3PmBi2S6", "space_group": "C2/m", "property": "band gap", "method": {"name": "HSE06, without phonons or spin–orbit coupling, but for the values that name the coupling", "program": "Our DFT code (and our DFT code for the ground state's spin–orbit coupling)", "known_error": "In our tests on 56 compounds of Tl, Pb or Bi, HSE06 without spin–orbit coupling missed the measured gap by 0.5 eV on average, and was usually too wide."}, "notes": ["HSE06's band edges were sought on its k-mesh, at points where the ground state's bands lie at or near their edges, and where its own levels pointed to a narrower gap. So a place that symmetry doesn't fix is usually taken from those bands, and is only rough.", "Real 4f levels can lie within the gap, and absorb light below it.", "In our tests on 16 gaps under 4 eV, HSE06 with the coupling was 0.2 eV narrower than measured on average, and it can be 1 eV narrower in an ionic crystal.", "Coordinates of k are in the reciprocal axes of the conventional cell.", "The remaining notes are on the crystal's structure and ground state.", "Pm is calculated as trivalent, with its 4f electrons held in the core, so their moment and levels are left out. Its PAW file is pslibrary's, regenerated with an added f projector that was set by agreement with VASP."], "values": {"band_gap_eV": 2.71, "gap_type": "indirect", "valence_top_at": "zone-boundary point k = (0, 1, 0)", "conduction_bottom_at": "near k = (0, 0, 0.17)", "least_direct_gap_eV": 2.9, "least_direct_gap_at": "zone-boundary point k = (0, 1, 0)", "band_gap_with_spin_orbit_eV": 2.04, "least_direct_gap_with_spin_orbit_eV": 2.35}, "structure": {"cell": {"a": 6.906, "b": 11.996, "c": 6.677, "beta": 109.88}, "sites": [["Li", "2a", 0, 0, 0], ["Li", "4g", 0, 0.3192, 0], ["Pm", "2d", 0, 0.5, 0.5], ["Bi", "4h", 0, 0.1653, 0.5], ["S", "4i", 0.2499, 0, 0.7581], ["S", "8j", 0.2478, 0.1666, 0.241]], "relaxed_in": "r²SCAN", "starting_structure": "a calculated one from the Alexandria database"}, "ground_state": {"method": "r²SCAN", "program": "Our DFT code, and our DFT code for spin–orbit coupling", "energy_above_hull_meV_per_atom": 0, "band_gap_eV": 2.41, "band_gap_with_spin_orbit_eV": 1.74, "magnetic_order_without_4f_moments": "none"}, "notes_on_the_results": {"notes": ["The gap with spin–orbit coupling is HSE06's, less the 0.67 eV that the coupling takes from the gap in r²SCAN on this structure. That is only an estimate. The least direct gap with it is estimated in the same way. HSE06 itself wasn't run with the coupling, which the build that ran it can't add with 4f electrons in the core.", "The remaining notes are on the crystal's structure and ground state.", "The earlier builds can't add it with PAW files that hold 4f electrons in the core. The two runs' gaps are 1.74 eV with the coupling and 2.41 eV without it, and the gap that is given adds that change to the ground state's own."]}, "run_times": {"this_property": ["Our DFT code, HSE06 single point with band energies (12 atoms, 36 k-points, bands at 5 k-points): 1.9 min on 16 vCPUs (Intel Xeon)."]}}